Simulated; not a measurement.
{"formula": "Cs3Tb3PuS8", "space_group": "R-3m", "property": "magnetic ground state among collinear orders", "method": {"name": "r²SCAN+rVV10", "program": "our DFT code", "known_error": "On compounds of Ce, Yb and the actinides in our tests, it told rightly whether a magnet has a net moment or is an antiferromagnet in 29 of 41, and gave moments to 30 of 43 that have no magnetic order."}, "notes": ["The moments are spins alone, and a site's is that within a sphere whose radius is about 0.4 of its atom's shortest bond.", "A label such as S2 counts that element's sites, in the structure's order.", "The values with spin–orbit coupling rest on a further run, with no atom moved and the spins started along c. All the others leave it out. That run, and the one without it on the same k-points, are VASP's in r²SCAN, since our DFT code can't add it with our PAW files that hold 4f electrons in the core. VASP's hold them there too. A small change in an actinide's spin doesn't show that the coupling matters little.", "Tb is calculated as trivalent, with its 4f electrons held in the core, so their moment and levels are left out. Its PAW file is pslibrary's, regenerated with an added f projector that was set by agreement with VASP.", "A partly filled 5f shell has several states in r²SCAN, and a calculation can end in one that is up to 0.1 eV per atom above the lowest, with another gap and another ranking of the magnetic orders.", "The moments on plutonium are the spins alone, without the orbital moment, which opposes the spin and is usually as large or larger. The real moments on plutonium, and their order, may be quite different, or they may vanish. With five 5f electrons plutonium's real moment is about 1 μB at most, and with six it is zero, so a larger spin here doesn't mean a larger real moment.", "r²SCAN puts the filled 5f levels of plutonium too high and the empty ones too low, so the real gap may be much wider than r²SCAN's.", "The ground state's values with spin–orbit coupling are our DFT code's without it, plus the changes that VASP finds in r²SCAN, since our DFT code can't add it with our PAW files that hold 4f electrons in the core."], "caution": "Some of these results are doubtful; see the notes after them.", "values": {"magnetic_order_without_4f_moments": "ferromagnetic", "kind_of_order_is_decided_in_this_method": false, "net_moment_without_4f_moments_μB_per_formula_unit": 4.0, "magnetisation_without_4f_moments_T": 0.1, "site_moments_without_4f_moments_μB": {"Pu": 4.0, "S2": -0.04}, "with_spin_orbit": {"sizes_of_spin_moments_without_4f_moments_μB": {"Pu": 3.85}, "net_spin_moment_without_4f_moments_μB_per_formula_unit": 3.85}, "without_it_on_the_same_k_points": {"sizes_of_spin_moments_without_4f_moments_μB": {"Pu": 4.0}, "net_spin_moment_without_4f_moments_μB_per_formula_unit": 4.0}, "list_of_orders_from_another_structure_or_filling": [{"order": "spins opposed in 2/3 of the Pu–Pu pairs at 8.09 Å and 1/3 at 9.35 Å", "energy_meV_per_magnetic_atom": -90}, {"order": "spins opposed in 2/3 of the Pu–Pu pairs at 8.09 Å and 2/3 at 9.35 Å", "energy_meV_per_magnetic_atom": -90}, {"order": "spins opposed in none of the Pu–Pu pairs at 8.09 Å and all at 9.35 Å", "energy_meV_per_magnetic_atom": -0.2}, {"order": "parallel spins", "energy_meV_per_magnetic_atom": 0}]}, "structure": {"cell": {"a": 8.066, "c": 24.4}, "sites": [["Cs", "9d", 0.5, 0, 0.5], ["Tb", "9e", 0.5, 0, 0], ["Pu", "3a", 0, 0, 0], ["S", "6c", 0, 0, 0.2727], ["S", "18h", 0.1636, 0.8364, 0.0596]], "relaxed_in": "r²SCAN+rVV10", "starting_structure": "a calculated one from the Alexandria database"}, "ground_state": {"method": "r²SCAN+rVV10", "program": "our DFT code", "energy_above_hull_meV_per_atom": 9}, "notes_on_the_results": {"notes": ["By their coarse meshes of k-points, the list's energies can be several meV off.", "The magnetic order is undecided, since the lowest states are too close to rank with confidence. One of them has opposed spins and no net moment, and the values are for another.", "This is the lowest state found from four collinear starts. The list's distances and energies, per Pu, are from rougher runs with fewer k-points, on the structure to which parallel spins first relaxed. With the two compared states relaxed and with the full k-points, the best other state lies 0.4 meV per Pu higher. The gap depends on the order: in r²SCAN+rVV10 and on the same k-points, another state, with opposed spins and no net moment, has a gap that is 0.13 eV wider.", "Parallel spins gain 99 meV per Pu by a distortion that changes the crystal's symmetry, to which an opposed order led, and the comparison allows for that. Much of that gain may come from another filling of the f orbitals, and not from the atoms' moves.", "The list is from before parallel spins gained 99 meV per Pu, so its differences hold much of that gain, and aren't couplings of the spins."]}}